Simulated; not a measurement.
{"formula": "Ca2Ta2O7", "space_group": "C2/m", "property": "Seebeck coefficient against doping and temperature", "of": {"carriers": "holes"}, "method": {"name": "Boltzmann equation at a constant relaxation time, on HSE06's bands with spin–orbit coupling, as our own script fitted them to its levels and r²SCAN's", "program": "The DFT code and BoltzTraP2 26.3.1", "known_error": "In our only tests with gaps over 1 eV in r²SCAN, on three oxides and TiCoSb, whose gaps reach 2.2 eV, it fell short of all 14 measured coefficients, typically by a third."}, "notes": ["BoltzTraP2 interpolated the bands from 233 k-points that symmetry leaves distinct, and misses further points near the edges by about 2 meV.", "Each mass is that of one parabolic band with as many holes and the same conductivity or Seebeck coefficient.", "The values without an axis are for grains of all orientations side by side. In so low a symmetry the axes are the conductivity's principal ones, which are found anew at each doping and temperature.", "While one sign of carrier conducts, the coefficient depends on how the relaxation time changes with energy, and not on its length. The second set of values has scattering in proportion to the density of states, which in doped crystals missed measurements by more, nearly always falling short, and sometimes had the wrong sign.", "Doping only moves the Fermi level in the static crystal's bands, which is crude at 10²¹ per cm³. Phonon drag and polarons are left out, and whether the crystal can be so doped or so heated isn't calculated.", "The remaining notes are on the crystal's structure and ground state.", "In a wide-gap oxide of Ti, V, Nb, Ta, Mo or W, the gap in r²SCAN is typically 0 to 15% below the measured edge of absorption, by our tests."], "caution": "Some of these results are doubtful; see the notes after them.", "structure": {"cell": {"a": 6.709, "b": 9.698, "c": 5.514, "beta": 100.68}, "sites": [["Ca", "4g", 0, 0.3122, 0], ["Ta", "4i", 0.255, 0, 0.3906], ["O", "2c", 0, 0, 0.5], ["O", "4i", 0.4345, 0, 0.707], ["O", "8j", 0.2265, 0.1588, 0.2055]], "relaxed_in": "r²SCAN", "starting_structure": "a calculated one from the Alexandria database"}, "values": {"net_doping_per_cm3": [1e+18, 1e+19, 1e+20, 1e+21], "seebeck_coefficient_microvolt_per_K": {"300 K": [640, 444, 260, 137], "600 K": [795, 597, 401, 219], "900 K": [860, 662, 464, 271]}, "seebeck_coefficient_with_scattering_by_density_of_states_microvolt_per_K": {"300 K": [539, 342, 154, 3], "600 K": [676, 478, 281, 98], "900 K": [754, 556, 358, 166]}, "seebeck_coefficient_by_axis_microvolt_per_K": {"best conducting": {"300 K": [631, 434, 250, 125], "600 K": [781, 583, 387, 205], "900 K": [847, 648, 450, 258]}, "second": {"300 K": [638, 441, 257, 133], "600 K": [796, 598, 402, 221], "900 K": [864, 666, 468, 275]}, "third": {"300 K": [686, 489, 309, 177], "600 K": [833, 635, 438, 249], "900 K": [886, 687, 489, 293]}}, "conductivity_over_relaxation_time_1e18_per_ohm_m_s": {"300 K": [0.012, 0.11, 1.1, 7.6], "600 K": [0.0055, 0.055, 0.54, 4.7], "900 K": [0.0036, 0.036, 0.36, 3.3]}, "conductivity_over_relaxation_time_by_axis_1e18_per_ohm_m_s": {"best conducting": {"300 K": [0.02, 0.19, 1.8, 12], "600 K": [0.0085, 0.085, 0.83, 7.0], "900 K": [0.0051, 0.051, 0.51, 4.7]}, "second": {"300 K": [0.01, 0.1, 0.97, 6.6], "600 K": [0.0049, 0.049, 0.48, 4.1], "900 K": [0.0032, 0.032, 0.32, 3.0]}, "third": {"300 K": [0.0046, 0.046, 0.45, 4.3], "600 K": [0.0032, 0.032, 0.32, 3.0], "900 K": [0.0024, 0.024, 0.24, 2.3]}}, "fermi_level_below_the_valence_band_top_eV": {"300 K": [-0.12, -0.06, 0.0, 0.08], "600 K": [-0.34, -0.22, -0.1, 0.02], "900 K": [-0.59, -0.42, -0.24, -0.05]}, "conductivity_mass_in_electron_masses": {"300 K": [2.4, 2.5, 2.6, 3.7], "600 K": [5.1, 5.1, 5.2, 6.0], "900 K": [7.9, 7.9, 7.9, 8.5]}, "seebeck_mass_in_electron_masses": {"300 K": [3.1, 3.2, 3.4, 5.4], "600 K": [5.2, 5.2, 5.3, 5.6], "900 K": [5.7, 5.7, 5.7, 5.8]}, "highest_power_factor_over_relaxation_time_1e10_W_per_m_K2_s": {"300 K": 14, "600 K": 22, "900 K": 24}, "doping_at_that_power_factor_per_cm3": {"300 K": 1e+21, "600 K": 1e+21, "900 K": 1e+21}, "seebeck_coefficient_at_that_power_factor_microvolt_per_K": {"300 K": 137, "600 K": 219, "900 K": 271}, "gap_of_these_bands_eV": 6.23}, "ground_state": {"method": "r²SCAN", "program": "dft", "energy_above_hull_meV_per_atom": 58, "magnetic_order": "none"}, "notes_on_the_results": {"notes": ["The bands are r²SCAN's, corrected by a fit to HSE06's own levels at 47 k-points. Near the edges the fit misses a point that is left out of it by about 4 meV, on average.", "The bands have a gap of 6.23 eV, against a gap of 5.09 eV in r²SCAN with spin–orbit coupling.", "Within 0.3 eV of their top, the valence bands have maxima at the zone-boundary point k = (0, 1, 0.5) (one valley), at a point near k = (0.36, 0, 0.18) (2 valleys, 0.09 eV lower), at the zone-boundary point k = (0, 1, 0) (one valley, 0.11 eV lower), at a point near k = (0.33, 0.19, 0.32) (2 valleys, 0.17 eV lower) and further off at other points. Here k is in the reciprocal axes of the conventional cell. Valleys with a barrier of under 15 meV between them count as one.", "The highest power factor is sought among the dopings of 10¹⁷ to 10²¹ per cm³ that give the coefficient the carriers' own sign, and leave the Fermi level within 0.5 eV of the gap. At 300, 600 and 900 K it is still rising at one of those limits.", "The remaining notes are on the crystal's structure and ground state.", "The crystal lies 58 meV per atom above another structure of this formula, one built by analogy with a form of Ca₂Nb₂O₇, in space group P2_1.", "Another structure of this formula, a measured one (COD 1001177) in space group Fd-3m, lies 42 meV per atom below the crystal."]}, "run_times": {"this_property": ["r²SCAN+SOC single point with band energies, 5 runs (11 atoms, 60 k-points): from 9 s (bands at 10 k-points) to 33 s (bands at 91 k-points) on 16 vCPUs (AMD EPYC), summing to 99 s.", "Gaussian-process model of a hybrid's correction to the bands, 3 runs: 2 s each on 4 vCPUs (AMD EPYC), summing to 6 s.", "HSE06+SOC single point with band energies, 2 runs (11 atoms, 3×3×3 k-mesh, light settings): 61 s (bands at 16 k-points) and 68 s (bands at 21 k-points) on 16 vCPUs (AMD EPYC).", "BoltzTraP2, band interpolation and Boltzmann transport (11 atoms, 12 bands, 233 irreducible k-points): 7 s on 4 vCPUs (AMD EPYC).", "BoltzTraP2, band interpolation and search for valleys (11 atoms, 12 bands, 233 irreducible k-points): 2 s on 4 vCPUs (AMD EPYC).", "Together these used 62 vCPU-minutes."]}}